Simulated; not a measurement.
{"series": "Core levels after adsorption of SiH3(NMe2) on hydroxylated crystalline oxides", "what_changes": "the oxide", "about": "These values are gathered from the members' own records, and the series may have further members that aren't given here. A pair of members is compared in the methods that have both. The methods disagree on it if two put it in opposite orders, each by more than any stated margin, and it's otherwise too close to tell if one is within that margin. Signs are counted likewise. A percentage is null where the mean size is within the margin. Agreement between methods doesn't show that they're right.", "quantities": [{"quantity": "Si 2p3/2 binding energy from the clean face's vacuum level, in eV", "methods_and_checks": ["Plane-wave PAW DFT in VASP 6.6.1, as the difference of total energies with and without a core hole, corrected on a surface for the hole's periodic images. Each functional takes the same structure, which r²SCAN+rVV10 in our DFT code relaxed, mostly from a learned potential's proposal. Each element's binding energies are tied to one measured line, so the functionals' agreement on their size shows little, and it's their changes between members that test them. The runs have a frozen core, and on our test molecules r²SCAN's 2p shifts of Al, Si, P and S were on average 6 to 7% larger than all-electron PySCF's, by up to 0.6 eV, and some metals' were off by as large a share or more. A small shift whose initial- and final-state parts nearly cancel can be off by a larger one. A member with unlike atoms of an element gives the sort that its note names. Unless the quantity names an element, that atom can be of another element from one member to the next, as the one that binds comes first. Outside metals each face has its own zero, its vacuum level, so a change of binding energy between faces includes that of their potentials, and spectra wouldn't show it as it stands. Members can differ in their site and coverage, and their own records have the known errors."], "members": [{"member": "α-cristobalite SiO₂(101) with 4.9 single silanols per nm²", "note": "2p3/2 of Si in SiH3(NMe2) (which has no bond to the surface), bonded to 3 H and N; its sort is unchecked against measurements", "r²SCAN": 106.85, "HSE06": 106.86, "PBEsol": 106.77}, {"member": "hydroxylated monoclinic HfO₂(-111), with 2.3 terminal OH and 2.3 bridging OH per nm²", "note": "2p3/2 of Si in SiH3(NMe2), bonded to 3 H and N, and to 2 O of the surface; its sort is unchecked against measurements", "r²SCAN": 106.23, "HSE06": 106.32, "PBEsol": 106.09}], "agreement": {"margin": 0.1, "all methods": {"on_each_member's_sign": {"agree": 2, "disagree": 0}, "on_each_pair's_order": {"agree": 1, "disagree": 0}}, "HSE06 against r²SCAN": {"on_each_member's_sign": {"agree": 2, "disagree": 0}, "on_each_pair's_order": {"agree": 1, "disagree": 0}, "mean_difference": 0.05, "mean_absolute_difference_as_percent_of_the_mean_size": 0.0, "mean_absolute_difference_in_changes_between_members_as_percent_of_their_mean_size": 12.9}, "PBEsol against r²SCAN": {"on_each_member's_sign": {"agree": 2, "disagree": 0}, "on_each_pair's_order": {"agree": 1, "disagree": 0}, "mean_difference": -0.11, "mean_absolute_difference_as_percent_of_the_mean_size": 0.1, "mean_absolute_difference_in_changes_between_members_as_percent_of_their_mean_size": 9.7}}}, {"quantity": "shift from free SiH3(NMe2)'s Si bonded to 3 H and N, in eV", "methods_and_checks": ["Plane-wave PAW DFT in VASP 6.6.1, as the difference of total energies with and without a core hole, corrected on a surface for the hole's periodic images. Each functional takes the same structure, which r²SCAN+rVV10 in our DFT code relaxed, mostly from a learned potential's proposal. Each element's binding energies are tied to one measured line, so the functionals' agreement on their size shows little, and it's their changes between members that test them. The runs have a frozen core, and on our test molecules r²SCAN's 2p shifts of Al, Si, P and S were on average 6 to 7% larger than all-electron PySCF's, by up to 0.6 eV, and some metals' were off by as large a share or more. A small shift whose initial- and final-state parts nearly cancel can be off by a larger one. A member with unlike atoms of an element gives the sort that its note names. Unless the quantity names an element, that atom can be of another element from one member to the next, as the one that binds comes first. Outside metals each face has its own zero, its vacuum level, so a change of binding energy between faces includes that of their potentials, and spectra wouldn't show it as it stands. Members can differ in their site and coverage, and their own records have the known errors."], "members": [{"member": "α-cristobalite SiO₂(101) with 4.9 single silanols per nm²", "note": "2p3/2 of Si in SiH3(NMe2) (which has no bond to the surface), bonded to 3 H and N; counted from free SiH3(NMe2)'s Si bonded to 3 H and N; its sort is unchecked against measurements", "r²SCAN": 0.14, "HSE06": 0.13, "PBEsol": 0.09}, {"member": "hydroxylated monoclinic HfO₂(-111), with 2.3 terminal OH and 2.3 bridging OH per nm²", "note": "2p3/2 of Si in SiH3(NMe2), bonded to 3 H and N, and to 2 O of the surface; counted from free SiH3(NMe2)'s Si bonded to 3 H and N; its sort is unchecked against measurements", "r²SCAN": -0.48, "HSE06": -0.41, "PBEsol": -0.59}], "agreement": {"margin": 0.1, "all methods": {"on_each_member's_sign": {"agree": 1, "disagree": 0, "too_close_to_tell": 1}, "on_each_pair's_order": {"agree": 1, "disagree": 0}}, "HSE06 against r²SCAN": {"on_each_member's_sign": {"agree": 2, "disagree": 0}, "on_each_pair's_order": {"agree": 1, "disagree": 0}, "mean_difference": 0.03, "mean_absolute_difference_as_percent_of_the_mean_size": 12.9, "mean_absolute_difference_in_changes_between_members_as_percent_of_their_mean_size": 12.9}, "PBEsol against r²SCAN": {"on_each_member's_sign": {"agree": 1, "disagree": 0, "too_close_to_tell": 1}, "on_each_pair's_order": {"agree": 1, "disagree": 0}, "mean_difference": -0.08, "mean_absolute_difference_as_percent_of_the_mean_size": 25.8, "mean_absolute_difference_in_changes_between_members_as_percent_of_their_mean_size": 9.7}}}, {"quantity": "N 1s binding energy from the clean face's vacuum level, in eV", "methods_and_checks": ["Plane-wave PAW DFT in VASP 6.6.1, as the difference of total energies with and without a core hole, corrected on a surface for the hole's periodic images. Each functional takes the same structure, which r²SCAN+rVV10 in our DFT code relaxed, mostly from a learned potential's proposal. Each element's binding energies are tied to one measured line, so the functionals' agreement on their size shows little, and it's their changes between members that test them. The runs have a frozen core, and on our test molecules r²SCAN's 2p shifts of Al, Si, P and S were on average 6 to 7% larger than all-electron PySCF's, by up to 0.6 eV, and some metals' were off by as large a share or more. A small shift whose initial- and final-state parts nearly cancel can be off by a larger one. A member with unlike atoms of an element gives the sort that its note names. Unless the quantity names an element, that atom can be of another element from one member to the next, as the one that binds comes first. Outside metals each face has its own zero, its vacuum level, so a change of binding energy between faces includes that of their potentials, and spectra wouldn't show it as it stands. Members can differ in their site and coverage, and their own records have the known errors."], "members": [{"member": "α-cristobalite SiO₂(101) with 4.9 single silanols per nm²", "note": "1s of N in SiH3(NMe2) (which has no bond to the surface), bonded to 2 C and Si; its sort is unchecked against measurements", "r²SCAN": 404.77, "HSE06": 404.81, "PBEsol": 404.92}, {"member": "hydroxylated monoclinic HfO₂(-111), with 2.3 terminal OH and 2.3 bridging OH per nm²", "note": "1s of N in SiH3(NMe2), bonded to 2 C and Si, and to Hf of the surface; its sort is unchecked against measurements", "r²SCAN": 403.27, "HSE06": 403.37, "PBEsol": 403.43}], "agreement": {"margin": 0.1, "all methods": {"on_each_member's_sign": {"agree": 2, "disagree": 0}, "on_each_pair's_order": {"agree": 1, "disagree": 0}}, "HSE06 against r²SCAN": {"on_each_member's_sign": {"agree": 2, "disagree": 0}, "on_each_pair's_order": {"agree": 1, "disagree": 0}, "mean_difference": 0.07, "mean_absolute_difference_as_percent_of_the_mean_size": 0.0, "mean_absolute_difference_in_changes_between_members_as_percent_of_their_mean_size": 4.0}, "PBEsol against r²SCAN": {"on_each_member's_sign": {"agree": 2, "disagree": 0}, "on_each_pair's_order": {"agree": 1, "disagree": 0}, "mean_difference": 0.155, "mean_absolute_difference_as_percent_of_the_mean_size": 0.0, "mean_absolute_difference_in_changes_between_members_as_percent_of_their_mean_size": 0.7}}}, {"quantity": "shift from free SiH3(NMe2)'s N bonded to 2 C and Si, in eV", "methods_and_checks": ["Plane-wave PAW DFT in VASP 6.6.1, as the difference of total energies with and without a core hole, corrected on a surface for the hole's periodic images. Each functional takes the same structure, which r²SCAN+rVV10 in our DFT code relaxed, mostly from a learned potential's proposal. Each element's binding energies are tied to one measured line, so the functionals' agreement on their size shows little, and it's their changes between members that test them. The runs have a frozen core, and on our test molecules r²SCAN's 2p shifts of Al, Si, P and S were on average 6 to 7% larger than all-electron PySCF's, by up to 0.6 eV, and some metals' were off by as large a share or more. A small shift whose initial- and final-state parts nearly cancel can be off by a larger one. A member with unlike atoms of an element gives the sort that its note names. Unless the quantity names an element, that atom can be of another element from one member to the next, as the one that binds comes first. Outside metals each face has its own zero, its vacuum level, so a change of binding energy between faces includes that of their potentials, and spectra wouldn't show it as it stands. Members can differ in their site and coverage, and their own records have the known errors."], "members": [{"member": "α-cristobalite SiO₂(101) with 4.9 single silanols per nm²", "note": "1s of N in SiH3(NMe2) (which has no bond to the surface), bonded to 2 C and Si; counted from free SiH3(NMe2)'s N bonded to 2 C and Si; its sort is unchecked against measurements", "r²SCAN": 0.43, "HSE06": 0.45, "PBEsol": 0.41}, {"member": "hydroxylated monoclinic HfO₂(-111), with 2.3 terminal OH and 2.3 bridging OH per nm²", "note": "1s of N in SiH3(NMe2), bonded to 2 C and Si, and to Hf of the surface; counted from free SiH3(NMe2)'s N bonded to 2 C and Si; its sort is unchecked against measurements", "r²SCAN": -1.07, "HSE06": -1.0, "PBEsol": -1.07}], "agreement": {"margin": 0.1, "all methods": {"on_each_member's_sign": {"agree": 2, "disagree": 0}, "on_each_pair's_order": {"agree": 1, "disagree": 0}}, "HSE06 against r²SCAN": {"on_each_member's_sign": {"agree": 2, "disagree": 0}, "on_each_pair's_order": {"agree": 1, "disagree": 0}, "mean_difference": 0.045, "mean_absolute_difference_as_percent_of_the_mean_size": 6.0, "mean_absolute_difference_in_changes_between_members_as_percent_of_their_mean_size": 3.3}, "PBEsol against r²SCAN": {"on_each_member's_sign": {"agree": 2, "disagree": 0}, "on_each_pair's_order": {"agree": 1, "disagree": 0}, "mean_difference": -0.01, "mean_absolute_difference_as_percent_of_the_mean_size": 1.3, "mean_absolute_difference_in_changes_between_members_as_percent_of_their_mean_size": 1.3}}}, {"quantity": "C 1s binding energy from the clean face's vacuum level, in eV", "methods_and_checks": ["Plane-wave PAW DFT in VASP 6.6.1, as the difference of total energies with and without a core hole, corrected on a surface for the hole's periodic images. Each functional takes the same structure, which r²SCAN+rVV10 in our DFT code relaxed, mostly from a learned potential's proposal. Each element's binding energies are tied to one measured line, so the functionals' agreement on their size shows little, and it's their changes between members that test them. The runs have a frozen core, and on our test molecules r²SCAN's 2p shifts of Al, Si, P and S were on average 6 to 7% larger than all-electron PySCF's, by up to 0.6 eV, and some metals' were off by as large a share or more. A small shift whose initial- and final-state parts nearly cancel can be off by a larger one. A member with unlike atoms of an element gives the sort that its note names. Unless the quantity names an element, that atom can be of another element from one member to the next, as the one that binds comes first. Outside metals each face has its own zero, its vacuum level, so a change of binding energy between faces includes that of their potentials, and spectra wouldn't show it as it stands. Members can differ in their site and coverage, and their own records have the known errors."], "members": [{"member": "α-cristobalite SiO₂(101) with 4.9 single silanols per nm²", "note": "1s of C in SiH3(NMe2) (which has no bond to the surface), bonded to 3 H and N; its sort is unchecked against measurements", "r²SCAN": 291.5, "HSE06": 291.51, "PBEsol": 291.44}, {"member": "hydroxylated monoclinic HfO₂(-111), with 2.3 terminal OH and 2.3 bridging OH per nm²", "note": "1s of C in SiH3(NMe2), bonded to 3 H and N; its sort is unchecked against measurements", "r²SCAN": 289.87, "HSE06": 289.92, "PBEsol": 289.85}], "agreement": {"margin": 0.1, "all methods": {"on_each_member's_sign": {"agree": 2, "disagree": 0}, "on_each_pair's_order": {"agree": 1, "disagree": 0}}, "HSE06 against r²SCAN": {"on_each_member's_sign": {"agree": 2, "disagree": 0}, "on_each_pair's_order": {"agree": 1, "disagree": 0}, "mean_difference": 0.03, "mean_absolute_difference_as_percent_of_the_mean_size": 0.0, "mean_absolute_difference_in_changes_between_members_as_percent_of_their_mean_size": 2.5}, "PBEsol against r²SCAN": {"on_each_member's_sign": {"agree": 2, "disagree": 0}, "on_each_pair's_order": {"agree": 1, "disagree": 0}, "mean_difference": -0.04, "mean_absolute_difference_as_percent_of_the_mean_size": 0.0, "mean_absolute_difference_in_changes_between_members_as_percent_of_their_mean_size": 2.5}}}, {"quantity": "shift from free SiH3(NMe2)'s C bonded to 3 H and N, in eV", "methods_and_checks": ["Plane-wave PAW DFT in VASP 6.6.1, as the difference of total energies with and without a core hole, corrected on a surface for the hole's periodic images. Each functional takes the same structure, which r²SCAN+rVV10 in our DFT code relaxed, mostly from a learned potential's proposal. Each element's binding energies are tied to one measured line, so the functionals' agreement on their size shows little, and it's their changes between members that test them. The runs have a frozen core, and on our test molecules r²SCAN's 2p shifts of Al, Si, P and S were on average 6 to 7% larger than all-electron PySCF's, by up to 0.6 eV, and some metals' were off by as large a share or more. A small shift whose initial- and final-state parts nearly cancel can be off by a larger one. A member with unlike atoms of an element gives the sort that its note names. Unless the quantity names an element, that atom can be of another element from one member to the next, as the one that binds comes first. Outside metals each face has its own zero, its vacuum level, so a change of binding energy between faces includes that of their potentials, and spectra wouldn't show it as it stands. Members can differ in their site and coverage, and their own records have the known errors."], "members": [{"member": "α-cristobalite SiO₂(101) with 4.9 single silanols per nm²", "note": "1s of C in SiH3(NMe2) (which has no bond to the surface), bonded to 3 H and N; counted from free SiH3(NMe2)'s C bonded to 3 H and N; its sort is unchecked against measurements", "r²SCAN": -0.05, "HSE06": -0.05, "PBEsol": -0.1}, {"member": "hydroxylated monoclinic HfO₂(-111), with 2.3 terminal OH and 2.3 bridging OH per nm²", "note": "1s of C in SiH3(NMe2), bonded to 3 H and N; counted from free SiH3(NMe2)'s C bonded to 3 H and N; its sort is unchecked against measurements", "r²SCAN": -1.67, "HSE06": -1.64, "PBEsol": -1.68}], "agreement": {"margin": 0.1, "all methods": {"on_each_member's_sign": {"agree": 1, "disagree": 0, "too_close_to_tell": 1}, "on_each_pair's_order": {"agree": 1, "disagree": 0}}, "HSE06 against r²SCAN": {"on_each_member's_sign": {"agree": 1, "disagree": 0, "too_close_to_tell": 1}, "on_each_pair's_order": {"agree": 1, "disagree": 0}, "mean_difference": 0.015, "mean_absolute_difference_as_percent_of_the_mean_size": 1.7, "mean_absolute_difference_in_changes_between_members_as_percent_of_their_mean_size": 1.9}, "PBEsol against r²SCAN": {"on_each_member's_sign": {"agree": 1, "disagree": 0, "too_close_to_tell": 1}, "on_each_pair's_order": {"agree": 1, "disagree": 0}, "mean_difference": -0.03, "mean_absolute_difference_as_percent_of_the_mean_size": 3.5, "mean_absolute_difference_in_changes_between_members_as_percent_of_their_mean_size": 2.5}}}]}